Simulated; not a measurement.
{"formula": "Ba3YSb3", "space_group": "C2/c", "property": "relaxed structure and formation energy", "method": {"name": "r²SCAN+rVV10", "program": "dft", "known_error": "On compounds with a large volume per atom in our tests, it missed measured formation enthalpies by 0.06 eV per atom and volumes by 1.7% on average. Its competing phases and elements may have used one too. Put on one zero, their energies agreed within 0.13 meV per atom in nine of ten, but about one magnetic run in fifty ended in another state."}, "notes": ["A learned potential took the relaxation's first steps, and DFT finished it. No distortion of lower symmetry was looked for, except any that an order of spins or orbitals brings, so the crystal may be unstable against one.", "The values with spin–orbit coupling rest on a further run, with no atom moved. All the others leave it out.", "The hull is built from a list of measured and predicted phases of these elements, in the same method. Most of those were relaxed by a learned potential and then loosely by DFT, which in a few left the potential's cell as it was.", "In our tests the cohesive energies of 22 transition metals missed by 0.4 eV per atom on average, and a compound carries its elements' errors in proportion.", "A label such as Ba1 counts that element's sites, in the structure's order.", "Our list of phases has no other structure of this formula, so none was compared.", "Without spin–orbit coupling, a narrow gap in r²SCAN+rVV10 of a compound of Sb, Te, Hg or Tl can be too wide as well as too narrow."], "caution": "Some of these results are doubtful; see the notes after them.", "values": {"formation_energy_eV_per_atom": -1.338, "energy_above_hull_meV_per_atom": 0, "cohesive_energy_eV_per_atom": 4.11, "band_gap_eV": 0.52, "gap_is_direct": false, "least_direct_gap_eV": 0.73, "density_g_per_cm3": 5.33, "volume_Å3_per_atom": 38.57, "magnetic_order": "none", "formation_energy_with_spin_orbit_eV_per_atom": -1.34, "band_gap_with_spin_orbit_eV": 0.48, "least_direct_gap_with_spin_orbit_eV": 0.68, "dimensions_of_bonding": 3, "is_polar": false, "nearest_neighbours_Å": {"Y–Sb": 3.06, "Ba–Sb": 3.33}, "neighbours": {"Ba1": "6 Sb (2 at 3.59, 2 at 3.61 and 2 at 3.63 Å) and 6 Ba (2 at 4.26, 2 at 4.31 and 2 at 4.35 Å)", "Ba2": "6 Sb at 3.33 to 3.99 Å, 2 Y at 3.90 and 4.17 Å and 3 Ba (1 at 4.07, 1 at 4.26 and 1 at 4.35 Å)", "Y": "5 Sb (2 at 3.06, 1 at 3.11 and 2 at 3.20 Å) and 2 Ba at 3.90 Å", "Sb1": "1 Y at 3.11 Å and 6 Ba (2 at 3.33, 2 at 3.51 and 2 at 3.61 Å)", "Sb2": "2 Y at 3.06 and 3.20 Å (94° apart) and 6 Ba at 3.53 to 3.99 Å"}, "lowest_mixture_of_other_formulas": [{"formula": "Ba3Sb2", "space_group": "Pnma", "share_of_atoms": 0.714, "formation_energy_eV_per_atom": -1.299, "structure_is_from": "our own calculations"}, {"formula": "YSb", "space_group": "Fm-3m", "share_of_atoms": 0.286, "formation_energy_eV_per_atom": -1.405, "structure_is_from": "the Materials Project"}], "energy_above_that_mixture_meV_per_atom": -9}, "structure": {"cell": {"a": 10.601, "b": 13.646, "c": 8.612, "beta": 119.89}, "sites": [["Ba", "4a", 0, 0, 0], ["Ba", "8f", 0.1668, 0.2925, 0.1966], ["Y", "4e", 0, 0.5591, 0.25], ["Sb", "4e", 0, 0.7873, 0.25], ["Sb", "8f", 0.2017, 0.4312, 0.5707]], "relaxed_in": "r²SCAN+rVV10", "before_relaxation": {"source": "a guess, made by putting other elements into another crystal's structure, and relaxing or resizing it with learned potentials", "space_group": "C2/c", "cell": {"a": 10.69, "b": 13.681, "c": 8.635, "beta": 119.71}, "sites": [["Ba", "4a", 0, 0, 0], ["Ba", "8f", 0.1677, 0.2924, 0.1959], ["Y", "4e", 0, 0.5587, 0.25], ["Sb", "4e", 0, 0.7871, 0.25], ["Sb", "8f", 0.2033, 0.4314, 0.5692]]}}, "notes_on_the_results": {"notes": ["With a gap as narrow as this crystal's, r²SCAN+rVV10 can put the wrong valley lowest, as it does in Ge.", "The formation energy is relative to bcc Ba, hcp Y (ferromagnetic in r²SCAN+rVV10, unlike the real metal; the moments lower it by about 40 meV per atom) and rhombohedral Sb.", "The relaxed crystal is itself among the listed phases, one built by analogy with a form of Eu₃DySb₃.", "No moments survive from a start with parallel spins.", "The band gap is indirect, from Γ to the zone-boundary point k = (0, 1, 0). The least direct gap lies at Γ. Here k is in the reciprocal axes of the conventional cell."]}, "run_times": {"relaxation_and_ground_state": ["The learned potential PET-MAD, first guess at the structure, which DFT may not use (14 atoms): 11 s on 4 vCPUs (AMD EPYC).", "r²SCAN+rVV10 single point, 2 runs (14 atoms): 9 s (3×3×3 k-mesh, spin-polarised) and 12 s (96 k-points) on 16 vCPUs (AMD EPYC).", "r²SCAN+rVV10 single point (14 atoms, 3×3×3 k-mesh): 17 s on 4 vCPUs (AMD EPYC).", "r²SCAN+rVV10 relaxation, 2 runs (14 atoms): 13 s (80 k-points, 2 steps) and 16 s (36 k-points, 6 steps) on 16 vCPUs (AMD EPYC).", "r²SCAN+rVV10 single point with band energies, 2 runs (14 atoms, 45 k-points): 14 s (bands at 10 k-points) and 24 s (bands at 97 k-points) on 16 vCPUs (AMD EPYC).", "r²SCAN+rVV10+SOC single point with band energies (14 atoms, 3×3×3 k-mesh, bands at 9 k-points): 21 s on 16 vCPUs (AMD EPYC).", "Together these used 31 vCPU-minutes."]}}